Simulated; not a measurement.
{"formula": "CaRh2Bi2", "space_group": "P2_1/m", "property": "relaxed structure and formation energy", "method": {"name": "r²SCAN", "program": "dft", "known_error": "On compounds other than oxides and halides in our tests, it missed measured formation enthalpies by 0.06 eV per atom and volumes by 1.6% on average. Its competing phases and elements may have used any of our builds. Put on one zero, their energies agreed within 0.13 meV per atom in nine of ten, but about one magnetic run in fifty ended in another state."}, "notes": ["The values with spin–orbit coupling rest on a further run, with no atom moved. All the others leave it out. In our tests on four compounds of Pb, formation energies lay 0.12 eV per atom below measured enthalpies on average without the coupling, and 0.03 below with it.", "The hull is built from a list of measured and predicted phases of these elements, in the same method. Most of those were relaxed by a learned potential and then loosely by DFT, which in a few left the potential's cell as it was.", "In our tests the cohesive energies of 22 transition metals missed by 0.4 eV per atom on average, and a compound carries its elements' errors in proportion.", "Without spin–orbit coupling, which lowers free atoms of Tl, Pb, Bi and Po, the cohesive energy is too high.", "The states at the Fermi level are averaged over about 0.1 eV.", "A label such as Rh1 counts that element's sites, in the structure's order.", "The formation energy is relative to fcc Ca, fcc Rh and rhombohedral Bi."], "structure": {"cell": {"a": 4.929, "b": 4.654, "c": 10.307, "beta": 96.6}, "sites": [["Ca", "2e", 0.2449, 0.25, 0.2638], ["Rh", "2e", 0.2131, 0.25, 0.873], ["Rh", "2e", 0.6734, 0.25, 0.4975], ["Bi", "2e", 0.2081, 0.25, 0.6159], ["Bi", "2e", 0.7429, 0.25, 0.99]], "relaxed_in": "r²SCAN", "before_relaxation": {"source": "a calculated one from the Alexandria database", "space_group": "P2_1/m", "cell": {"a": 5.048, "b": 4.671, "c": 10.367, "beta": 99.59}, "sites": [["Ca", "2e", 0.2194, 0.25, 0.2705], ["Rh", "2e", 0.1988, 0.25, 0.8715], ["Rh", "2e", 0.6735, 0.25, 0.4988], ["Bi", "2e", 0.2178, 0.25, 0.6153], ["Bi", "2e", 0.7404, 0.25, 0.9855]]}}, "values": {"formation_energy_eV_per_atom": -0.402, "energy_above_hull_meV_per_atom": 103, "cohesive_energy_eV_per_atom": 3.91, "band_gap_eV": 0.0, "states_at_fermi_level_per_eV_per_atom": 0.6, "unenhanced_sommerfeld_coefficient_mJ_per_K2_per_mol_of_atoms": 1.41, "density_g_per_cm3": 9.39, "volume_Å3_per_atom": 23.49, "magnetic_order": "none", "formation_energy_with_spin_orbit_eV_per_atom": -0.349, "band_gap_with_spin_orbit_eV": 0.0, "states_at_fermi_level_with_spin_orbit_per_eV_per_atom": 0.59, "dimensions_of_bonding": 3, "is_polar": false, "nearest_neighbours_Å": {"Rh–Bi": 2.65, "Ca–Rh": 3.02}, "neighbours": {"Ca": "5 Rh (1 at 3.02, 2 at 3.38 and 2 at 3.43 Å) and 8 Bi at 3.51 to 3.67 Å [1 more Bi at 3.95 Å]", "Rh1": "5 Bi at 2.65 to 2.75 Å and 2 Ca at 3.43 Å", "Rh2": "4 Bi (2 at 2.70, 1 at 2.72 and 1 at 2.77 Å), 2 Rh at 2.89 Å and 3 Ca (1 at 3.02 and 2 at 3.38 Å)", "Bi1": "5 Rh at 2.65 to 2.77 Å and 5 Ca (2 at 3.55, 1 at 3.65 and 2 at 3.67 Å)", "Bi2": "4 Rh (2 at 2.72, 1 at 2.73 and 1 at 2.75 Å), 4 Bi (2 at 3.36 and 2 at 3.43 Å) and 3 Ca (2 at 3.51 and 1 at 3.53 Å) [1 more Ca at 3.95 Å]"}, "lowest_mixture_of_other_formulas": [{"formula": "Ca4Rh7Bi6", "space_group": "Im-3m", "share_of_atoms": 0.85, "formation_energy_eV_per_atom": -0.555, "structure_is_from": "Alexandria"}, {"formula": "RhBi2", "space_group": "P2_1/c", "share_of_atoms": 0.15, "formation_energy_eV_per_atom": -0.22, "structure_is_from": "the Materials Project"}], "energy_above_that_mixture_meV_per_atom": 103}, "notes_on_the_results": {"notes": ["DFT reaches this structure both by itself and after a learned potential has taken the relaxation's first steps. No distortion of lower symmetry was looked for, except any that an order of spins or orbitals brings, so the crystal may be unstable against one.", "Another structure of this formula, one built by analogy with a form of CaRh₂P₂, in space group I4/mmm, lies 66 meV per atom above the crystal.", "No lower state came from starting with parallel or opposed spins."]}, "run_times": {"relaxation_and_ground_state": ["The learned potential PET-MAD, first guess at the structure, which DFT may not use (10 atoms): 17 s on 4 vCPUs (AMD EPYC).", "r²SCAN single point, 4 runs (10 atoms): from 11 s (144 k-points, light settings) to 26 s (40 k-points, spin-polarised) on 4 vCPUs (Intel Xeon), summing to 77 s.", "r²SCAN single point, 9 runs: from 9 s to 23 s (both of those: 10 atoms, 144 k-points, spin-polarised, light settings) on 16 vCPUs, summing to 2.2 min.", "r²SCAN relaxation, 3 runs (10 atoms): from 17 s (64 k-points, 5 steps) to 25 s (168 k-points, 6 steps) on 16 vCPUs (Intel Xeon), summing to 65 s.", "r²SCAN single point with band energies (10 atoms, 196 k-points, bands at 289 k-points): 32 s on 16 vCPUs (Intel Xeon).", "r²SCAN single point with density of states (10 atoms, 96 k-points, 768-point k-mesh for the density of states): 21 s on 16 vCPUs (Intel Xeon).", "r²SCAN+SOC single point with density of states (10 atoms, 96 k-points, 768-point k-mesh for the density of states): 63 s on 16 vCPUs (Intel Xeon).", "Together these used 90 vCPU-minutes."]}}